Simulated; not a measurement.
{"formula": "CdS", "space_group": "P6_3mc", "property": "the cohesive energy, and the share of it that comes from correlation", "method": {"name": "AFQMC on cohesion, starting from the crystal as relaxed in r²SCAN+rVV10", "program": "Our DFT code; VASP 6.6.1", "as_run": ["Our DFT code calculated the energy by auxiliary-field quantum Monte Carlo (AFQMC) for the structure that r²SCAN+rVV10 relaxed, in a supercell of 12 atoms at one k-point, with a basis made from PBEsol's orbitals. VASP carried it to the infinite crystal by the random-phase approximation (RPA) on Hartree–Fock orbitals."], "by_quantity": ["cohesive energy: AFQMC"], "in_general": "Auxiliary-field quantum Monte Carlo (AFQMC), without a constraint, in a supercell of up to 168 electrons, carried to the infinite crystal by Hartree–Fock and the random-phase approximation (RPA). It leaves out vibrations and spin–orbit coupling. Our DFT code does the random walk, with harder atomic datasets than a ground state's, at their own cutoff. VASP gives Hartree–Fock and the RPA. Our own scripts choose the supercells, extrapolate in the basis and the k-mesh, and add the parts.", "caveats": ["The error is judged from tests against measurements, the walk's noise and the supercell's shape."]}, "notes": ["Our DFT code calculated the energy by auxiliary-field quantum Monte Carlo (AFQMC) for the structure that r²SCAN+rVV10 relaxed, in a supercell of 12 atoms at one k-point, with a basis made from PBEsol's orbitals. VASP carried it to the infinite crystal by the random-phase approximation (RPA) on Hartree–Fock orbitals.", "The error is judged from tests against measurements, the walk's noise and the supercell's shape. Much of it cancels between two forms of one formula, whose corrections have differed by about 0.02 eV per atom in our runs. The walk had 351 orbitals, and was carried to a complete basis by walking with more for each electron in a cell of 4 atoms. The last part of that way is by a rule that we fitted on smaller crystals and free atoms. It adds 0.47 eV per atom to the crystal's energy, which the free atoms' calculated part largely cancels."], "caution": "Some of these results are doubtful; see the notes after them.", "values": {"cohesive_energy_by_AFQMC_in_eV_per_atom": 2.87, "correction_by_AFQMC_to_the_cohesive_energy_in_eV_per_atom": -0.12, "share_of_the_cohesive_energy_that_comes_from_correlation_in_%": 39}, "structure": {"cell": {"a": 4.146, "c": 6.731}, "sites": [["Cd", "2b", "1/3", "2/3", 0], ["S", "2b", "1/3", "2/3", 0.3773]], "relaxed_in": "r²SCAN+rVV10", "starting_structure": "a measured one from the Crystallography Open Database"}, "notes_on_the_results": {"notes": ["Cohesive energy by AFQMC: 2.87 ± 0.11 eV per atom, from free atoms that are calculated in the same way, without zero-point motion.", "r²SCAN+rVV10 itself gives 2.99 eV per atom, so the correction by AFQMC is −0.12 ± 0.11.", "That correction is under twice its error, so it doesn't quite settle whether the two methods disagree.", "On the same structure, Hartree–Fock gives 1.76 eV per atom, and with the RPA's correlation on its orbitals it gives 2.59. The walk adds 0.28 to that, since the RPA overstates the free atoms' correlation more than the crystal's. So correlation gives 39 ± 2% of the cohesive energy."], "on_the_method": {"uncertainty_of_the_calculation": {"cohesive energy": "0.11 eV per atom"}}}, "run_times": {"this_calculation": ["Our DFT code, PBEsol ground state (4 atoms, 32 k-points): 1 s on 4 vCPUs (Intel Xeon).", "Our DFT code, free-projection AFQMC energy with its PBEsol orbitals (12 atoms, 1 k-point, 108 correlated electrons, 351 orbitals, statistical error of 1.1 meV per atom): 70 min on 32 vCPUs (Intel Xeon).", "Our DFT code, free-projection AFQMC energy with its PBEsol orbitals, 2 runs (4 atoms, 1 k-point, 36 correlated electrons): 1.9 min (117 orbitals, statistical error of 1.3 meV per atom) and 7.2 min (216 orbitals, statistical error of 1.2 meV per atom) on 16 vCPUs (Intel Xeon)."]}}